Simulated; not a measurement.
{"formula": "CaH2P2O7", "space_group": "C2/c", "property": "lattice thermal conductivity", "of": {"temperature_K": 600}, "method": {"name": "the phonons' Boltzmann equation with three-phonon, four-phonon and isotope scattering, and wave-like tunnelling between branches, on forces from r²SCAN", "program": "The DFT code, and phono3py 4.13, with our own scripts for the force constants, the four-phonon rates and the isotopes' scattering", "known_error": "In our test of r²SCAN near 300 K on 7 crystals with such strongly damped phonons, it was typically a factor of 1.4 from the measured value, and mostly too low. None of those was a metal or a magnet, or held hydrogen. Our first tests had four-phonon rates from the quartic constants alone. With this record's method, on r²SCAN's or r²SCAN+rVV10's forces from the DFT code, 68 crystals' conductivities near 300 K lay a median of 12% above their measured values, and missed them by a factor of 1.3 on average. Most of those have no molecular ion."}, "notes": ["The crystal is taken as perfectly ordered, and any mixing of its elements on one kind of site, as in a solid solution, would usually lower the conductivity, and greatly if their masses differ widely.", "The conductivity is a mean over directions, for the perfect lattice as it is at 0 K, whether or not that survives to this temperature.", "The force constants were fitted to the forces in 70 randomly displaced supercells, with Born charges found by perturbation theory with r²SCAN.", "The strongest bonds set the cubic forces' share, which says little of a loosely held atom.", "The carriers' medians are weighted by the heat that each mode carries, and that of the free path needn't be the product of the other two. These medians follow whichever modes still carry the heat, so more scattering can raise them.", "Branches are counted from the lowest at each wavevector.", "The phonons' mesh has 250 wavevectors, and a listed mode's share of the heat is that of all its equivalent wavevectors together. The modes nearest Γ also stand for the longer waves that the mesh misses, so their shares, and those of the lowest frequencies, depend on the mesh. The four-phonon rates are sampled at random, so the lifetime and share of a mode that is scattered mostly that way can be far off.", "Tunnelling between branches is in the conductivity, and is left out of the shares of the heat and of the medians.", "Hydrogen's zero-point motion is large, and its effect on the force constants is left out. In our test, r²SCAN gave LiH 1.5 times its measured conductivity, and NaH 3 times a pressed pellet's.", "An element's sites are numbered in the order in which the structure lists them.", "Wavevectors q are in the reciprocal axes of the conventional cell.", "The remaining notes are on the crystal's structure and ground state.", "The gap in r²SCAN is typically 20 to 30% too narrow, by our tests."], "caution": "Some of these results are doubtful; see the notes after them.", "structure": {"cell": {"a": 7.355, "b": 8.094, "c": 9.81, "beta": 100.97}, "sites": [["Ca", "4a", 0, 0, 0], ["H", "8f", 0.2138, 0.293, 0.1509], ["P", "8f", 0.1643, 0.3849, 0.6907], ["O", "4e", 0, 0.5252, 0.25], ["O", "8f", 0.0918, 0.24, 0.6049], ["O", "8f", 0.1949, 0.1728, 0.174], ["O", "8f", 0.2433, 0.0206, 0.8755]], "relaxed_in": "r²SCAN", "starting_structure": "a calculated one from the Materials Project"}, "values": {"conductivity_W_per_m_K": 2.1, "conductivity_by_axis_W_per_m_K": {"a": 2.4, "b": 2.4, "c": 1.9}, "principal_conductivities_W_per_m_K": [1.4, 2.4, 2.7], "isotopically_pure_conductivity_W_per_m_K": 2.1, "conductivity_in_100_nm_grains_W_per_m_K": 1.9, "conductivity_by_axis_within_one_100_nm_grain_W_per_m_K": {"a": 2.1, "b": 2.1, "c": 1.7}, "frequency_below_which_heat_is_carried_in_100_nm_grains_cm-1": {"50%": 64, "90%": 242}, "percent_of_heat_by_the_lowest_three_branches_in_100_nm_grains": 64, "lattice_thermal_diffusivity_mm2_per_s": 0.79, "isochoric_heat_capacity_MJ_per_m3_K": 2.72, "heat_carriers": {"median_free_path_nm": 11, "median_speed_km_per_s": 3.0, "median_lifetime_ps": 3.3, "percent_of_heat_capacity_that_carries_half_the_heat": 0.62}, "frequency_below_which_heat_is_carried_cm-1": {"50%": 58, "90%": 201}, "percent_of_heat_by_frequency_cm-1": {"0 to 50": 41, "50 to 100": 36, "100 to 150": 10, "150 to 200": 3, "200 to 250": 2, "250 to 300": 1, "300 to 350": 1, "350 to 400": 0, "400 to 450": 0, "450 to 500": 1, "over 500": 4}, "percent_of_heat_by_branch": {"1": 26, "2": 22, "3": 22, "4": 4, "5": 3, "6": 5, "7 to 72": 18}, "modes_that_carry_the_most_heat": [{"branch": 3, "at": "q = (1/5, 0, 0)", "equivalent_wavevectors": 2, "frequency_cm-1": 58, "speed_km_per_s": 7.1, "lifetime_ps": 5.7, "percent_of_heat": 4.8}, {"branch": 2, "at": "q = (0, 1/5, 1/5)", "equivalent_wavevectors": 4, "frequency_cm-1": 39, "speed_km_per_s": 4.8, "lifetime_ps": 7.0, "percent_of_heat": 3.9}, {"branch": 3, "at": "q = (0, 0, 1/5)", "equivalent_wavevectors": 2, "frequency_cm-1": 34, "speed_km_per_s": 5.9, "lifetime_ps": 9.7, "percent_of_heat": 3.9}, {"branch": 1, "at": "q = (0, 1/5, 0)", "equivalent_wavevectors": 2, "frequency_cm-1": 25, "speed_km_per_s": 3.0, "lifetime_ps": 27, "percent_of_heat": 3.5}, {"branch": 2, "at": "q = (1/5, 1/5, 1/5)", "equivalent_wavevectors": 4, "frequency_cm-1": 46, "speed_km_per_s": 4.5, "lifetime_ps": 5.8, "percent_of_heat": 2.5}, {"branch": 1, "at": "q = (0, 1/5, 1/5)", "equivalent_wavevectors": 4, "frequency_cm-1": 31, "speed_km_per_s": 3.3, "lifetime_ps": 9.0, "percent_of_heat": 2.4}, {"branch": 2, "at": "q = (1/5, 0, 0)", "equivalent_wavevectors": 2, "frequency_cm-1": 34, "speed_km_per_s": 4.0, "lifetime_ps": 8.6, "percent_of_heat": 2.3}, {"branch": 1, "at": "q = (1/5, 0, 1/5)", "equivalent_wavevectors": 2, "frequency_cm-1": 39, "speed_km_per_s": 5.0, "lifetime_ps": 7.6, "percent_of_heat": 2.2}], "heat_capacity_weighted_anharmonic_linewidth_percent_of_frequency": 5.5, "that_linewidth_without_four_phonon_scattering_percent": 3.5, "cubic_forces_at_classical_thermal_displacements_percent_of_harmonic": 19, "four_phonon_percent_of_heat_carrying_phonons_scattering": 15, "tunnelling_percent_of_conductivity": 31}, "ground_state": {"method": "r²SCAN", "program": "dft", "energy_above_hull_meV_per_atom": 0, "magnetic_order": "none"}, "notes_on_the_results": {"notes": ["The isotopes' scattering is by Tamura's formula, with each atom's density of modes from our own sum over 13,888 wavevectors, in place of phono3py's widths.", "The four-phonon rates are our own sum of the golden rule. Beside the quartic constants, their amplitude has the cubic ones in second order, which cancel much of the quartic term where stiff bonds swing.", "Resonances, which the three-phonon rates already count, are subtracted from the four-phonon ones, and a rate that then falls below zero is set to zero.", "The direction of the lowest principal value lies 28° from the normal to a and b.", "The conductivity would be 14% higher without four-phonon scattering, and unchanged in the relaxation-time approximation.", "Our own correction for the longest sound waves, which phono3py's mesh samples poorly, gives 12% of the conductivity.", "The grains' walls are taken to scatter every phonon. The conductivity in grains includes 0.68 W/(m K) of tunnelling, which was calculated again with the walls' scattering added to the modes' widths. The values by axis within one grain include tunnelling.", "Tunnelling isn't calculated again for the mean values without four-phonon scattering and with one isotope of each element, but is held at 0.67 W/(m K).", "By the fitted force constants, the lowest optical mode at Γ is 92 cm⁻¹, with 69% of its kinetic energy on O (24% on O4 and 23% on O3) and 30% on P; and the lowest mode of the waves that double the cell, at q = (1/2, 1/2, 0), is 50 cm⁻¹, with 67% of its kinetic energy on O (23% on O4 and 23% on O2) and 23% on P. A mode can be low because its atoms are heavy, so these shares needn't show which atom is held most loosely.", "At 600 K its phonons are strongly damped. Heat then also shifts their frequencies, which is left out, and can change the value by a third or more.", "A separate calculation of its harmonic spectrum, by frozen waves, found no imaginary mode at its own wavevectors."]}, "run_times": {"this_property": ["Drawing of randomly displaced supercells: 3 s on 4 vCPUs (AMD EPYC).", "r²SCAN single point, 58 runs: from 6 s (120 atoms, 2 k-points) to 20 s (120 atoms, 6 k-points) on 16 vCPUs (AMD EPYC), summing to 11 min.", "r²SCAN single point, 16 runs: from 12 s (72 atoms, 4 k-points) to 17 s (120 atoms, 1 k-point) on 4 vCPUs (AMD EPYC), summing to 3.9 min.", "r²SCAN DFPT permittivity and Born charges with their ground state (24 atoms, 30 k-points, further k-points of its own for the field's response): 14 s on 16 vCPUs (AMD EPYC).", "phono3py and our own script, phonon Boltzmann transport with three-phonon scattering and randomly sampled four-phonon processes, after a fit of force constants to given forces (24 atoms, 250 three-phonon q-points): 18 min on 16 vCPUs (AMD EPYC).", "Together these used 8.0 vCPU-hours."]}}